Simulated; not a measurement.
{"formula": "Sc6Ge2PS3", "space_group": "C2/m", "property": "optical response and colour of a metal", "method": {"name": "r²SCAN", "program": "dft", "known_error": "In our tests on 21 metals, its reflectance near 633 nm missed the measured one by 4 percentage points in the median, but by 19 to 28 in copper, TiN and AuAl₂, and in an earlier test by 38 in VN."}, "notes": ["The spectrum is that of independent particles, without local fields or spin–orbit coupling. The free electrons' damping isn't calculated, but taken as 0.1 eV. The transitions between bands are smeared by 0.1 eV, and their lifetimes, which would smooth peaks and dips, are left out.", "A reflectance is a flat surface's at normal incidence, and the colour is that of its mirror reflection in daylight. They and ε are means over polarisations. The film is free-standing and has that mean ε, and the sunlight is AM1.5G. The sphere is far smaller than the wavelength, and a value for a range is a mean over photon energy.", "The lowest plasmon is taken as the first energy at which ε₁ rises through zero with an ε₂ under 2, or under 5 if that zero is sharp. The strongest peak of energy loss can lie far higher. Over 8 eV ε₁ often grazes zero, so the plasmon can be many eV wide, and another zero could have counted. Its energy hasn't been tested against measurement."], "structure": {"cell": {"a": 16.5, "b": 3.769, "c": 7.584, "beta": 103.65}, "sites": [["Sc", "4i", 0.1643, 0, 0.0839], ["Sc", "4i", 0.1657, 0, 0.5831], ["Sc", "4i", 0.4983, 0, 0.756], ["Ge", "4i", 0.3331, 0, 0.6667], ["P", "2a", 0, 0, 0], ["S", "2c", 0, 0, 0.5], ["S", "4i", 0.3345, 0, 0.1653]], "relaxed_in": "r²SCAN", "starting_structure": "a calculated one from the Alexandria database"}, "values": {"unscreened_plasma_energy_of_free_electrons_eV": 3.42, "least_unscreened_plasma_energy_over_polarisations_eV": 3.27, "polarisation_of_plasmon_and_onset": "none, as they are those of the mean ε", "lowest_plasmon_eV": 17.99, "interband_onset_eV": null, "reflectance_percent": {"450 nm": 36, "550 nm": 40, "633 nm": 42, "650 nm": 42}, "permittivity_at_633_nm": {"ε1": 4.7, "ε2": 13}, "interband_ε2": {"0.5 eV": 4.9, "0.75 eV": 8.6, "1 eV": 11, "1.25 eV": 12, "1.5 eV": 13, "2 eV": 13, "3 eV": 9.2, "5 eV": 6.8}, "colour_CIELAB": {"L*": 70, "a*": 0, "b*": 5, "C*": 5}, "sunlight_absorbed_by_an_opaque_piece_percent": 58, "daylight_through_a_10_nm_film_percent": 36, "width_of_hyperbolic_range_eV": 0.0, "absorption_of_a_small_sphere_in_water_um2_per_um3": {"400 to 700 nm": 17, "700 to 1350 nm": 6.7}, "mean_interband_ε2_from_800_to_2500_nm": 10}, "ground_state": {"method": "r²SCAN", "program": "dft", "energy_above_hull_meV_per_atom": 11, "magnetic_order": "none"}, "notes_on_the_results": {"notes": ["The free electrons' plasma energy is 3.42 eV (3.5 along b, 3.5 at 45° from c and 3.3 at 31° from a). The mean ε₁ first rises through zero at 0.78 eV, but with an ε₂ of 11 that is too damped to count as a plasmon. The lowest zero that is sharp, or has little loss, is the plasmon at 17.99 eV.", "Up to 8 eV, the mean ε₂ of the transitions between bands has a local peak of 14 at 1.7 eV. It is already over 1 at 0.3 eV, the lowest energy that is looked at, so no onset is given. A clear window, in which it stays under 1 just above the plasmon, is looked for only where the plasmon lies under 5 eV.", "At 633 nm, depending on the polarisation, the reflectance runs from 39 to 44%, a contrast of 4 points by the unrounded values.", "The absorption of a small sphere of it in water has no strong, clear peak between 0.5 and 5 eV, but rises to 48 μm² per μm³ by 5 eV. The sphere's plasmon needs ε₁ near −3.5 and a small ε₂.", "From 6.02 eV to 6.81 eV, ε₁ is negative for one polarisation and positive for another, and that is the widest of several such stretches. But to count as hyperbolic it has to be larger in size than ε₂ in both, and no such range is 0.05 eV wide. Within that stretch it comes nearest at 6.42 eV, where ε is −0.98 + 6.9i along b and 0.94 + 6.9i at 36° from a."]}, "run_times": {"this_property": ["r²SCAN single point with independent-particle optics (12 atoms, 288 k-points, 157 bands, k·p interpolation between the k-points): 42 s on 16 vCPUs (AMD EPYC)."]}}